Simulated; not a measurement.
{"material": "amorphous SiO₂/largely crystalline HfO₂ with an oxide layer of 50% Li and 50% Sr", "family": "dipole layers between amorphous silica and largely crystalline hafnia", "design": {"dopant": "Sr", "codopant": "Li", "share": 50}, "added_cations_1e14_per_cm2": {"Li": 3.63, "Sr": 3.63}, "method": "Learned potentials made this structure. NEP89 quenched the two films, and PET-MAD relaxed them, and then, with every mass set to 25 u, melted the middle of the stack at 5000 K, held it at 3200 K for 4.5 ps, cooled it to 1400 K in 9 ps and then to 100 K, and relaxed it. r²SCAN at 500 eV (PAW, Γ point, dipole correction) then relaxed it for up to 12 steps, towards 0.12 eV/Å. Atoms tagged 0 stayed where the potentials put them, and those tagged 2 moved as one body. The undoped stacks' and crystalline oxides' values were calculated beforehand in the DFT code, with the same PAW files. A threshold shift is the vacuum step of a blank, which is the same stack with a layer of HfO₂, less this stack's.", "check_against_measurements": "This method missed its check: for six elements, differences between mean shifts were 0.32 V off, where 0.25 was allowed and predicting no change gives 0.44. That supports a large change's direction, and not its size. The other quantities are unchecked. No measured shift was compared for Li. Measured with Sr alone, in other stacks: the most negative of five caps of unknown dose (Kirsch et al., Applied Physics Letters, 2008), whose shifts were 0.25 to 0.6 V in size (Sivasubramani et al., VLSI Symposium 2007).", "limits": "There is no silicon channel, gate metal or fixed charge, and the layer was put at the interface by hand. The potentials have no explicit long-range electrostatics. PET-MAD's energies favour large dipoles more than r²SCAN's do, so it probably exaggerates differences between layers. The slab's free faces can set its gap. The melt's height is fixed by an assumed volume for each oxide, which the added thickness mostly repeats.", "note": "This is one small glass. Its step scatters from glass to glass by 0.6 to 1.2 V, depending on the layer, so only the mean of many is a prediction. A state's shares are as the DFT code divides it among the atoms, and another division would give other shares.", "zero_of_the_shifts": "The blank only adds HfO₂ to HfO₂, which should shift nothing, yet its vacuum step lies 0.26 ± 0.05 V from that of the stack with no layer, for an unknown cause. So the zero of these shifts is unsure by about that much, and those from the blank were mostly more negative than the measured ones.", "threshold_shift_of_all_cells_V": {"mean": -0.884, "standard_error": 0.082, "cells": 128, "mean_from_the_stack_with_no_layer": -0.619}, "r2SCAN": {"vacuum_step_hafnia_less_silica_eV": -1.392, "slab_gap_eV": 3.971, "highest_filled_state_shares": {"Si": 0.02, "O": 0.95, "Hf": 0.01, "Sr": 0.01, "Li": 0.0}, "lowest_empty_state_shares": {"Si": 0.0, "O": 0.4, "Hf": 0.6, "Sr": 0.0, "Li": 0.0}, "threshold_shift_V": -0.387, "largest_force_left_eV_per_angstrom": 0.108, "dopants": {"Li": {"effective_coordination_number": 2.99, "oxygen_bond_angstrom": 1.965, "share_of_its_oxygens_on_Si": 1.0, "share_of_its_oxygens_on_Hf": 0.0}, "Sr": {"effective_coordination_number": 5.19, "oxygen_bond_angstrom": 2.561, "share_of_its_oxygens_on_Si": 0.5, "share_of_its_oxygens_on_Hf": 0.72}}, "Si_O_Si_bridges": 41, "oxygens_on_one_Si": 14, "O_O_bonds": 0}, "structure_from_the_learned_potentials": {"cell_angstrom": [10.5, 10.5, 28.0], "elements": "Si O O Si O O O O O O O O O O Si O O O O Si O Si O Si O O O Si O O Si O Si Si O O O O O Si O O Si Si Si Si Si O O O O O O Si Si O O O Si Si Si Si O O O O O O Si Si O O O O O Hf O O Hf Hf O O O Hf Hf O Hf O Hf O O Hf O O O O O O O O O O Hf Hf O Hf O Hf Hf Hf O O Hf O O O O O O O O Hf O O O O O O Hf O O Hf O Hf Hf O Hf O Hf Hf Hf O O O O Sr O Li Li Li O Sr O Sr Li O O Sr", "tags": "01100000110010110111111101010010011001101110101111100110110000110000011012222112121222122211122222122121112111112111221112112121122211112221212211111111111111", "positions_angstrom": [[5.218, 5.362, 8.046], [9.861, 7.909, 12.15], [8.223, 3.706, 9.452], [4.324, 3.213, 6.157], [1.137, 1.319, 5.973], [6.629, 0.207, 6.175], [0.399, 10.289, 8.127], [4.559, 6.758, 7.487], [2.462, 5.19, 9.401], [3.094, 2.797, 10.117], [2.836, 3.386, 5.515], [2.194, 7.564, 6.703], [0.854, 8.285, 9.988], [7.838, 1.337, 8.292], [1.962, 3.703, 9.23], [9.705, 5.961, 10.161], [4.456, 1.588, 6.286], [8.958, 9.436, 9.785], [6.29, 6.817, 11.924], [7.123, 10.035, 13.875], [5.378, 5.741, 9.644], [4.55, 9.694, 9.452], [1.376, 6.242, 12.061], [4.136, 3.083, 13.479], [0.028, 6.51, 5.554], [7.859, 9.766, 12.332], [10.154, 7.907, 7.708], [10.265, 6.407, 11.63], [5.563, 3.87, 5.281], [4.366, 4.037, 7.58], [0.368, 9.207, 12.491], [4.326, 9.26, 6.334], [7.028, 4.199, 5.983], [9.57, 4.634, 9.175], [9.476, 5.398, 12.621], [3.38, 8.829, 8.699], [7.637, 2.713, 6.191], [5.515, 8.518, 10.044], [3.436, 2.246, 14.719], [1.472, 2.885, 6.251], [3.69, 7.009, 11.214], [3.303, 7.125, 13.879], [2.638, 7.321, 12.445], [0.607, 7.782, 6.385], [4.398, 1.915, 10.632], [0.201, 0.11, 6.506], [8.801, 10.413, 11.102], [3.202, 4.292, 12.978], [10.334, 0.01, 11.679], [7.536, 1.086, 14.267], [5.159, 4.24, 16.787], [1.792, 2.91, 7.843], [9.182, 0.542, 6.194], [5.296, 7.026, 10.717], [7.492, 2.235, 9.611], [9.522, 5.233, 7.604], [5.863, 2.361, 9.952], [4.083, 0.309, 10.514], [10.381, 8.952, 8.94], [7.81, 1.194, 6.691], [5.103, 0.162, 6.727], [3.623, 8.076, 7.273], [0.342, 3.706, 9.667], [8.193, 1.38, 10.804], [5.194, 0.178, 8.335], [0.514, 9.245, 5.67], [6.644, 5.122, 7.278], [0.252, 3.848, 5.778], [9.777, 5.136, 6.017], [9.451, 5.143, 14.272], [4.483, 2.109, 12.224], [8.309, 4.967, 5.295], [5.406, 9.723, 17.155], [5.478, 8.312, 20.894], [5.479, 5.594, 20.71], [1.981, 6.848, 22.292], [1.98, 5.594, 20.71], [7.747, 8.911, 15.005], [9.009, 6.461, 18.724], [5.476, 1.592, 22.283], [7.246, 9.658, 18.95], [3.726, 0.3, 22.648], [3.142, 9.602, 18.876], [7.227, 9.43, 21.18], [0.228, 4.185, 21.198], [1.975, 3.068, 20.901], [1.806, 8.219, 18.197], [7.225, 2.74, 22.718], [8.975, 1.593, 22.286], [8.978, 3.071, 20.905], [5.74, 1.76, 16.566], [3.82, 2.744, 16.701], [7.678, 1.593, 18.572], [7.227, 7.994, 22.714], [1.971, 0.344, 20.697], [8.982, 5.599, 20.716], [8.975, 0.346, 20.697], [1.98, 8.315, 20.894], [9.016, 5.13, 17.398], [0.226, 2.739, 22.719], [5.476, 0.342, 20.696], [3.912, 1.741, 18.557], [3.728, 4.182, 21.19], [2.004, 0.866, 18.628], [0.171, 4.189, 19.148], [5.605, 5.419, 18.337], [3.729, 7.996, 22.713], [1.955, 5.099, 18.613], [8.94, 3.284, 18.273], [7.048, 2.722, 15.257], [8.693, 2.705, 16.403], [3.826, 4.516, 19.126], [5.479, 6.846, 22.293], [1.248, 8.387, 16.331], [5.746, 6.782, 16.655], [2.159, 3.917, 16.978], [7.225, 0.298, 22.653], [3.731, 5.551, 22.665], [7.002, 6.963, 18.804], [0.129, 9.609, 14.044], [7.967, 4.574, 14.6], [3.729, 9.431, 21.176], [7.183, 4.263, 19.049], [9.851, 6.614, 14.937], [7.229, 5.551, 22.67], [2.918, 6.626, 17.725], [8.979, 8.317, 20.902], [0.413, 9.647, 19.026], [9.138, 0.076, 18.417], [5.478, 3.067, 20.898], [0.236, 5.552, 22.673], [1.975, 1.592, 22.285], [10.492, 1.673, 18.432], [5.808, 0.744, 18.394], [6.81, 8.312, 17.221], [9.53, 10.418, 16.513], [0.23, 9.433, 21.178], [0.223, 0.298, 22.653], [8.981, 6.85, 22.298], [9.803, 8.606, 15.589], [7.228, 4.185, 21.195], [8.9, 8.094, 17.446], [3.726, 2.74, 22.714], [0.233, 7.996, 22.712], [2.28, 0.932, 16.696], [5.781, 6.058, 14.235], [0.24, 4.161, 14.486], [7.786, 7.909, 11.837], [3.396, 4.916, 11.049], [2.126, 7.026, 9.555], [1.952, 8.806, 12.408], [3.691, 9.895, 15.134], [0.536, 6.791, 18.806], [0.283, 1.802, 15.494], [1.328, 4.295, 12.893], [5.576, 9.738, 13.824], [5.566, 3.588, 14.073], [1.84, 5.931, 15.402]]}, "structure_after_r2SCAN": {"cell_angstrom": [10.5, 10.5, 28.0], "elements": "Si O O Si O O O O O O O O O O Si O O O O Si O Si O Si O O O Si O O Si O Si Si O O O O O Si O O Si Si Si Si Si O O O O O O Si Si O O O Si Si Si Si O O O O O O Si Si O O O O O Hf O O Hf Hf O O O Hf Hf O Hf O Hf O O Hf O O O O O O O O O O Hf Hf O Hf O Hf Hf Hf O O Hf O O O O O O O O Hf O O O O O O Hf O O Hf O Hf Hf O Hf O Hf Hf Hf O O O O Sr O Li Li Li O Sr O Sr Li O O Sr", "tags": "01100000110010110111111101010010011001101110101111100110110000110000011012222112121222122211122222122121112111112111221112112121122211112221212211111111111111", "positions_angstrom": [[5.218, 5.362, 8.046], [9.975, 7.895, 12.1], [8.251, 3.71, 9.457], [4.324, 3.213, 6.157], [1.137, 1.319, 5.973], [6.629, 0.207, 6.175], [0.399, 10.289, 8.127], [4.559, 6.758, 7.487], [2.497, 5.202, 9.357], [3.124, 2.807, 10.077], [2.836, 3.386, 5.515], [2.194, 7.564, 6.703], [0.873, 8.308, 9.99], [7.838, 1.337, 8.292], [1.983, 3.714, 9.217], [9.76, 6.006, 10.087], [4.456, 1.588, 6.286], [8.955, 9.403, 9.746], [6.448, 6.822, 11.801], [7.228, 9.918, 13.777], [5.422, 5.709, 9.628], [4.564, 9.682, 9.437], [1.496, 6.253, 11.969], [4.282, 3.096, 13.376], [0.028, 6.51, 5.554], [7.965, 9.702, 12.247], [10.154, 7.907, 7.708], [10.377, 6.404, 11.55], [5.563, 3.87, 5.281], [4.366, 4.037, 7.58], [0.514, 9.203, 12.29], [4.326, 9.26, 6.334], [7.028, 4.199, 5.983], [9.591, 4.641, 9.169], [9.606, 5.343, 12.482], [3.38, 8.829, 8.699], [7.637, 2.713, 6.191], [5.577, 8.52, 9.966], [3.599, 2.298, 14.626], [1.472, 2.885, 6.251], [3.803, 6.992, 11.127], [3.429, 7.168, 13.768], [2.756, 7.328, 12.34], [0.607, 7.782, 6.385], [4.414, 1.895, 10.571], [0.201, 0.11, 6.506], [8.851, 10.414, 11.046], [3.36, 4.337, 12.895], [10.414, 0.019, 11.533], [7.593, 0.972, 14.155], [5.449, 4.136, 16.489], [1.792, 2.91, 7.843], [9.182, 0.542, 6.194], [5.4, 7.033, 10.65], [7.511, 2.241, 9.605], [9.522, 5.233, 7.604], [5.882, 2.359, 9.916], [4.073, 0.289, 10.488], [10.381, 8.952, 8.94], [7.81, 1.194, 6.691], [5.103, 0.162, 6.727], [3.623, 8.076, 7.273], [0.372, 3.73, 9.68], [8.222, 1.376, 10.787], [5.194, 0.178, 8.335], [0.514, 9.245, 5.67], [6.644, 5.122, 7.278], [0.252, 3.848, 5.778], [9.777, 5.136, 6.017], [9.62, 5.056, 14.124], [4.492, 2.057, 12.154], [8.309, 4.967, 5.295], [5.654, 9.61, 16.899], [5.725, 8.118, 20.608], [5.726, 5.399, 20.424], [2.228, 6.653, 22.005], [2.228, 5.4, 20.424], [7.921, 8.793, 14.865], [9.26, 6.346, 18.468], [5.723, 1.398, 21.997], [7.475, 9.488, 18.694], [3.973, 0.105, 22.362], [3.416, 9.405, 18.63], [7.474, 9.236, 20.894], [0.476, 3.99, 20.911], [2.222, 2.873, 20.615], [2.072, 8.055, 17.937], [7.472, 2.545, 22.431], [9.222, 1.398, 22.0], [9.225, 2.876, 20.618], [5.946, 1.68, 16.417], [4.063, 2.659, 16.584], [7.928, 1.417, 18.324], [7.474, 7.8, 22.428], [2.218, 0.149, 20.41], [9.229, 5.404, 20.43], [9.222, 0.151, 20.411], [2.227, 8.12, 20.607], [9.26, 4.999, 17.166], [0.473, 2.544, 22.433], [5.723, 0.147, 20.41], [4.111, 1.564, 18.368], [3.975, 3.988, 20.904], [2.215, 0.69, 18.372], [0.425, 4.014, 18.877], [5.858, 5.296, 18.074], [3.977, 7.801, 22.426], [2.186, 4.953, 18.347], [9.177, 3.125, 18.019], [7.199, 2.662, 15.096], [8.901, 2.581, 16.156], [4.073, 4.309, 18.811], [5.726, 6.652, 22.006], [1.49, 8.268, 16.082], [5.94, 6.695, 16.432], [2.34, 3.771, 16.733], [7.472, 0.103, 22.366], [3.978, 5.356, 22.379], [7.261, 6.804, 18.529], [0.348, 9.614, 13.856], [8.135, 4.522, 14.466], [3.976, 9.236, 20.89], [7.402, 4.079, 18.77], [10.071, 6.515, 14.77], [7.476, 5.356, 22.384], [3.176, 6.466, 17.451], [9.226, 8.122, 20.616], [0.669, 9.479, 18.748], [9.37, -0.101, 18.149], [5.726, 2.872, 20.612], [0.483, 5.357, 22.387], [2.222, 1.398, 21.998], [10.721, 1.507, 18.171], [6.039, 0.586, 18.173], [7.049, 8.206, 16.948], [9.763, 10.323, 16.248], [0.477, 9.238, 20.892], [0.47, 0.103, 22.367], [9.228, 6.655, 22.012], [10.053, 8.522, 15.361], [7.475, 3.99, 20.909], [9.17, 8.02, 17.234], [3.973, 2.546, 22.428], [0.48, 7.801, 22.426], [2.513, 0.74, 16.458], [5.999, 5.979, 14.068], [0.4, 4.053, 14.266], [7.942, 7.896, 11.632], [3.562, 4.92, 10.937], [2.158, 7.034, 9.525], [2.109, 8.82, 12.225], [3.759, 9.618, 14.927], [0.801, 6.629, 18.542], [0.544, 1.714, 15.279], [1.455, 4.181, 12.663], [5.704, 9.536, 13.695], [5.778, 3.534, 13.829], [2.056, 5.742, 15.138]]}, "run_times": ["melt and quench of 2 cells with the learned potential PET-MAD, 64 runs (158 atoms): 2,682 to 5,552 s each on 4 vCPUs (AMD EPYC, Intel Xeon).", "r²SCAN relaxation, 128 runs (158 atoms): 75 to 1,528 s each on 16 vCPUs (AMD EPYC, Intel Xeon).", "HSE06 single point, 4 runs (158 atoms): 374 to 922 s each on 16 vCPUs (AMD EPYC, Intel Xeon)."]}